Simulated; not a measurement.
{"title": "Co-reactant's ligand exchange, on α-cristobalite SiO₂(101) with 4.9 single silanols per nm²: first Sn(OMe)₄ monomer binds at O–H and loses OMe as MeOH; and in this step NH₃ replaces the grafted group's OMe with NH₂, releasing MeOH", "sort": "co-reactant's ligand exchange", "process": "Steps of this sort occur in a co-reactant's half-cycle of atomic layer deposition. These molecules and this surface are one of many combinations that were calculated for comparison, and need not be a working process.", "equation": "O–Sn(OMe)₃* + NH₃ → O–Sn(NH₂)(OMe)₂* + MeOH", "notation": "A star marks what is bound to the surface. The atoms before a grafted atom count the surface's hydrogens that its ligands have taken, and it may be bonded to more. OMe is methoxo.", "surface": "α-cristobalite SiO₂(101) with 4.9 single silanols per nm², carrying the product of O–H* + Sn(OMe)₄ → O–Sn(OMe)₃* + MeOH. Its Sn atom is bonded to one O and one OH of the face's own", "molecules": ["Sn(OMe)₄, tetramethoxotin", "NH₃, ammonia", "MeOH, methanol"], "series": [{"series": "on α-cristobalite SiO₂(101) with 4.9 single silanols per nm²: first M(OMe)₄ binds at O–H and loses OMe as MeOH; and in this step NH₃ replaces the grafted group's OMe with NH₂, releasing MeOH", "what_changes": "the central atom M", "here": "Sn"}, {"series": "on α-cristobalite SiO₂(101) with 4.9 single silanols per nm²: first SnL₄ binds at O–H and loses L as HL; and in this step NH₃ replaces the grafted group's L with NH₂, releasing HL", "what_changes": "the ligand L", "here": "OMe"}, {"series": "on α-cristobalite SiO₂(101) with 4.9 single silanols per nm²: first Sn(OMe)₄ monomer binds at O–H and loses OMe as MeOH; and in this step HY replaces the grafted group's OMe with Y, releasing MeOH", "what_changes": "the molecule HY", "here": "NH₃"}], "method": {"slab": "The slab was cut from the bulk crystal, with two sheets of tetrahedra. Its lowest layers are held at the bulk's places, and their cut bonds are capped with H. Its top was annealed with the learned potential PET-MAD-S 1.6, and r²SCAN+rVV10 then chose among several forms. The cell has r²SCAN+rVV10's own lattice constants. For this record DFT relaxed all but the 40 held atoms of the slab's 127 (SnSi₃₂C₃H₂₄O₆₇), in a periodic cell of 12.86 by 12.86 Å at 99° (1.63 nm²) that is 25 Å high. Any DFT that went into making the slab beforehand, as for its lattice constants, was done in our DFT code, another plane-wave PAW code.", "dft": "Plane-wave PAW DFT in VASP 6.6.1, with a cutoff of 500 eV, the Γ point alone, Gaussian smearing of 0.01 eV and a dipole correction. Each gas is one molecule in a box, at the same cutoff. The PAW datasets are VASP's C_GW_new, H_GW, N_GW_new, O_GW_new, Si and Sn_d, whose projectors are applied in real space on slabs. Structures were converged on r²SCAN+rVV10's own forces, to 0.03 eV/Å unless a doubt says otherwise, by our optimiser, in which a learned potential only chooses the next point. Each energy is then a single point from a fresh start, with its total moment held at a whole number. Where a closed shell on a slab had orbitals that polarise easily, or a narrow gap, a start with opposed moments was tried too, and a triplet if that won, if the gap was narrow or, in r²SCAN+rVV10, if one atom had filled and empty levels close together. A molecule with a small gap was tried at other total moments. Other methods began from r²SCAN+rVV10's moments, and on a slab kept an open shell's total. The lowest state is given, and that search can miss a lower one. The values in HSE06-D3(BJ), rev-vdW-DF2 and RPBE are such single points on r²SCAN+rVV10's structures, and not those methods' own minima or saddles. RPBE has no dispersion term, so can put a state that dispersion binds, as it does a large adsorbed molecule, far too high. Short launches in RPBE start each run, seed its spins, and print the charges of r²SCAN+rVV10's orbitals, which they then hold still. Their energies and forces, of which VASP can warn, aren't used.", "search": "Paths were searched with the potential PET-MAD (PET-MAD-S 1.6, learned from r²SCAN without spin), with D3(BJ) added. From 8 choices of reacting atoms it relaxed 269 poses with the bonds half made, tried to climb from 35 of them to saddles, and drove the bonds from 20 other starts, and found 42 paths, repeats included. The choices were of these sorts: at the grafted Sn, with the molecule's hydrogen going straight to the OMe; at the grafted Sn, with the molecule's proton passed on by an OH bonded to one Si; at the grafted Sn, with the molecule's proton passed on by an OH bonded to one Si and one Sn. A second learned potential made 167 further searches for saddles and relaxed 200 poses of the adsorbed gas. The path that is given began as the second potential's proposal. 8 of the lowest paths were then tried in DFT. The record gives one that runs downhill from the gas if there is one, and otherwise the lowest, preferring those without side reactions. Each saddle has a negative curvature in DFT, and was followed down on both sides. A lower path, or another reaction altogether, may exist. Any barrier between the gas and the path's start wasn't searched for in DFT.", "clusters": "A value “on a cluster” is the slab's in HSE06-D3(BJ), plus the named method's less HSE06-D3(BJ)'s on CH13NO5SiSn, which is cut from each structure around the reacting atoms, with H on its 6 cut bonds. A gas is its own cluster. Those runs are PySCF's, all-electron and scalar-relativistic (X2C), with density fitting and no counterpoise correction. The functionals are in x2c-TZVPPall with added diffuse functions, and the VV10 and rVV10 terms are evaluated on densities that were converged without them. CCSD(T) is on restricted Hartree–Fock orbitals in x2c-TZVPPall, with a frozen core, and without the empty natural orbitals that MP2 and HSE06 hardly fill. MP2 adds those orbitals and the step to x2c-QZVPPall with diffuse functions, without extrapolating. Whatever the cluster leaves out, such as most of a molecule's binding by dispersion, stays the hybrid's. As a test of the cut, the change from r²SCAN+rVV10 to HSE06-D3(BJ) in the barrier differs by 0.01 eV between cluster and slab, or 2% of that value. In six other cases, ωB97M-V's values on a cluster lay a mean 0.07 eV (6%) from its values on the whole slab in our DFT code, mostly binding more, and 0.19 eV (25%) for one adsorption.", "zero_point_terms": "They are harmonic, from the vibrations of 16 atoms at and around the reacting bonds, with all the others held. Each is for r²SCAN+rVV10's own states, and needn't suit a method whose value is between others. DFT's are from central differences of 0.03 Å, which soften the turning of an X–H, so that a free H₂'s or HF's reads up to about 200i cm⁻¹. "}, "known_errors": ["This sort of step missed our check against measurements. Against 4 measured apparent activation energies, of silanes with silica's OH and of water with Al–CH₃, with zero-point terms added, r²SCAN+rVV10 was off by 0.27 eV on average (31% of their mean size), and too low in 2. On the same structures the error was 0.26 eV (30%) in HSE06-D3(BJ), 0.28 eV (33%) in rev-vdW-DF2, 0.48 eV (56%) in RPBE. Of 5 differences over 0.3 eV between those cases, r²SCAN+rVV10 had the right sign in 3, and was off by 0.45 eV (55%) on average. One reference was measured in supercritical CO₂, and one is our slope through two measured rates. No barrier of a metal precursor, or on a nitride, was checked. As a rough test of energies, one molecule's ligand exchanges in r²SCAN+rVV10 released this share of a whole cycle's measured heat, which includes the film's condensation: 72% for Al₂O₃. These checks, and any counts of repeated searches, are from calculations in our DFT code, another code. On our DFT code's structures for 81 cases, VASP's barriers and energies differed from that code's by a mean 0.016 eV in r²SCAN+rVV10 (1.4% of their mean size), by 0.009 eV or less in HSE06-D3(BJ) and RPBE (under 1%), and by 0.031 eV in rev-vdW-DF2 (3%). In the 38 quickest of 64 cases that were repeated whole, r²SCAN+rVV10's values differed by a median 0.013 eV (1%). But three of those searches ended with another path or site, and had values up to fourfold, or 1.5 eV, apart.", "In 97 random steps of this kind, searched with one potential, a second search with twice the tries found a path more than 0.1 eV lower, or one with no barrier, in 16, where barriers averaged 0.9 eV. Three slower ones hadn't ended, and neither search can find a mechanism that wasn't among its routes.", "In our DFT code, a finer k-mesh moved barriers and reaction energies by under 0.01 eV on average (under 1%), and by 0.17 eV at most.", "Energies are electronic ones, extrapolated to no smearing, with no zero-point, thermal or entropy terms and no spin–orbit coupling. They hold for this slab and coverage, and the slab's size wasn't varied for this case."], "reacting_bonds": {"site_and_mechanism": "at the grafted Sn, with the molecule's proton passed on by an OH bonded to one Si and one Sn", "bonds_to_form": ["Sn112–N128", "H129–O105", "H102–O114"], "bonds_to_break": ["N128–H129", "O105–H102"], "bonds_free_to_break_or_stay": ["Sn112–O114"]}, "outcome": "One saddle was found on the path. The path's largest rise is from the adsorbed complex to the products apart.", "values": [{"quantity": "barrier", "definition": "The energy of the saddle less that of the adsorbed complex. The path itself starts 0.30 eV above the latter, and no barrier between those two was calculated.", "eV": {"r²SCAN+rVV10": 0.7, "CCSD(T) on a cluster": 0.76, "HSE06-D3(BJ)": 0.6, "rev-vdW-DF2": 0.59, "RPBE": 0.47, "ωB97M-V on a cluster": 0.79}, "agreement": "The slab's 3 methods with dispersion span 0.11 eV, or 16% of r²SCAN+rVV10's value.", "zero_point_term_to_add_eV": {"r²SCAN+rVV10": -0.13}}, {"quantity": "saddle's energy from the gas", "definition": "The energy of the saddle less that of the reactants apart. It's negative where the saddle lies below the gas's level.", "eV": {"r²SCAN+rVV10": -0.48, "CCSD(T) on a cluster": -0.32, "HSE06-D3(BJ)": -0.48, "rev-vdW-DF2": -0.48, "RPBE": -0.08, "ωB97M-V on a cluster": -0.33}, "agreement": "The slab's 3 methods with dispersion agree on the sign, and span 0.00 eV, or 0% of r²SCAN+rVV10's value. RPBE, without dispersion, has the same sign as r²SCAN+rVV10.", "zero_point_term_to_add_eV": {"r²SCAN+rVV10": 0.01}}, {"quantity": "reverse barrier", "definition": "The energy of the saddle less that of the path's end.", "eV": {"r²SCAN+rVV10": 0.03, "CCSD(T) on a cluster": 0.13, "HSE06-D3(BJ)": 0.06, "rev-vdW-DF2": 0.02, "RPBE": 0.05, "ωB97M-V on a cluster": 0.13}, "agreement": "The slab's 3 methods with dispersion span 0.04 eV.", "zero_point_term_to_add_eV": {"r²SCAN+rVV10": -0.08}}, {"quantity": "largest rise", "definition": "Each method's own largest rise from one state to a later one, between the reactants and the products, among the states that it calculated. In r²SCAN+rVV10 it's from the adsorbed complex to the products apart.", "eV": {"r²SCAN+rVV10": 1.69, "CCSD(T) on a cluster": 1.5, "HSE06-D3(BJ)": 1.37, "rev-vdW-DF2": 1.46, "RPBE": 0.65, "ωB97M-V on a cluster": 1.55}, "agreement": "The slab's 3 methods with dispersion span 0.32 eV, or 19% of r²SCAN+rVV10's value.", "zero_point_term_to_add_eV": {"r²SCAN+rVV10": -0.12}}, {"quantity": "adsorption energy", "definition": "The energy of the adsorbed complex less that of the reactants apart. It's negative where the gas binds, before it reacts. Only places near the reacting sites were searched.", "eV": {"r²SCAN+rVV10": -1.18, "CCSD(T) on a cluster": -1.08, "HSE06-D3(BJ)": -1.08, "rev-vdW-DF2": -1.07, "RPBE": -0.55, "ωB97M-V on a cluster": -1.11}, "agreement": "The slab's 3 methods with dispersion agree on the sign, and span 0.11 eV, or 9% of r²SCAN+rVV10's value. RPBE, without dispersion, has the same sign as r²SCAN+rVV10.", "zero_point_term_to_add_eV": {"r²SCAN+rVV10": 0.13}}, {"quantity": "reaction energy", "definition": "The energy of the products apart less that of the reactants apart. It's negative where the step releases energy. The surface after was relaxed from this path's end, and may not be in its lowest form.", "eV": {"r²SCAN+rVV10": 0.51, "CCSD(T) on a cluster": 0.42, "HSE06-D3(BJ)": 0.29, "rev-vdW-DF2": 0.39, "RPBE": 0.1, "ωB97M-V on a cluster": 0.44}, "agreement": "The slab's 3 methods with dispersion agree on the sign, and span 0.22 eV, or 43% of r²SCAN+rVV10's value. RPBE, without dispersion, has the same sign as r²SCAN+rVV10.", "zero_point_term_to_add_eV": {"r²SCAN+rVV10": 0.02}}, {"quantity": "reaction energy to the lowest product found", "definition": "The same equation's energy, to the lowest product of a separate search over sites and conformers, which a learned potential proposed and DFT relaxed. No path to that product was calculated. This case's series take this value. Its route or site, before it relaxed: at the grafted Sn, with the molecule's proton passed on by an OH bonded to one Si. In it O106 is bonded to H129 and Si82; Sn112 is bonded to O98, O124, O119, N128 and O105; N128 is bonded to H130, H131 and Sn112; H129 is bonded to O106.", "eV": {"r²SCAN+rVV10": 0.15, "HSE06-D3(BJ)": 0.03, "rev-vdW-DF2": 0.1, "RPBE": -0.12}, "agreement": "The slab's 3 methods with dispersion agree on the sign, and span 0.12 eV, or 80% of r²SCAN+rVV10's value. RPBE, without dispersion, has the opposite sign to r²SCAN+rVV10."}, {"quantity": "reaction energy before anything leaves", "definition": "The energy of the path's end less that of the reactants apart.", "eV": {"r²SCAN+rVV10": -0.52, "CCSD(T) on a cluster": -0.45, "HSE06-D3(BJ)": -0.54, "rev-vdW-DF2": -0.5, "RPBE": -0.13, "ωB97M-V on a cluster": -0.45}, "agreement": "The slab's 3 methods with dispersion agree on the sign, and span 0.04 eV, or 8% of r²SCAN+rVV10's value. RPBE, without dispersion, has the same sign as r²SCAN+rVV10.", "zero_point_term_to_add_eV": {"r²SCAN+rVV10": 0.09}}, {"quantity": "desorption energy of what leaves", "definition": "The energy of the products apart less that of the path's end. It includes the surface's relaxation afterwards, and no barrier to it was searched for.", "eV": {"r²SCAN+rVV10": 1.03, "CCSD(T) on a cluster": 0.87, "HSE06-D3(BJ)": 0.83, "rev-vdW-DF2": 0.89, "RPBE": 0.23, "ωB97M-V on a cluster": 0.89}, "agreement": "The slab's 3 methods with dispersion agree on the sign, and span 0.20 eV, or 19% of r²SCAN+rVV10's value. RPBE, without dispersion, has the same sign as r²SCAN+rVV10.", "zero_point_term_to_add_eV": {"r²SCAN+rVV10": -0.07}}], "rate_constants": {"about": "log₁₀ of rates in s⁻¹ over one saddle at one site, by harmonic transition-state theory. Each takes its method's energies, and r²SCAN+rVV10's quantum vibrations of the atoms that the zero-point terms cover, with those under 50 cm⁻¹ raised to that. The spread is that of the methods with dispersion. It isn't the whole error, since tunnelling, other paths, anharmonic motion and the other atoms' entropy are left out. None is given where a barrier is too low for the theory, or from a molecule that the method binds by under 3kT. They haven't been checked against measurements, and aren't rates of growth or etching.", "tables": [{"of": "From the gas over the saddle. It's for a free site and an ideal gas at 1 Torr, and holds while adsorbed molecules mostly desorb again. None is given where they would mostly fill the site. The products lie above this saddle, so the whole step can be far slower.", "rates": [{"celsius": 300, "log10_per_second": {"r²SCAN+rVV10": null, "CCSD(T) on a cluster": 4.7, "HSE06-D3(BJ)": null, "rev-vdW-DF2": null, "RPBE": 2.5, "ωB97M-V on a cluster": 4.7}}, {"celsius": 400, "log10_per_second": {"r²SCAN+rVV10": null, "CCSD(T) on a cluster": 4.2, "HSE06-D3(BJ)": null, "rev-vdW-DF2": null, "RPBE": 2.4, "ωB97M-V on a cluster": 4.3}}]}, {"of": "From the adsorbed complex over the saddle. The molecule can desorb instead, so this doesn't rank gases by how readily they react. The products lie above this saddle, so the whole step can be far slower.", "rates": [{"celsius": 100, "log10_per_second": {"r²SCAN+rVV10": 5.3, "CCSD(T) on a cluster": 4.5, "HSE06-D3(BJ)": 6.6, "rev-vdW-DF2": 6.8, "RPBE": 8.4, "ωB97M-V on a cluster": 4.1}, "spread_in_decades": 2.7}, {"celsius": 200, "log10_per_second": {"r²SCAN+rVV10": 6.9, "CCSD(T) on a cluster": 6.3, "HSE06-D3(BJ)": 8.0, "rev-vdW-DF2": 8.1, "RPBE": 9.3, "ωB97M-V on a cluster": 6.0}, "spread_in_decades": 2.1}, {"celsius": 300, "log10_per_second": {"r²SCAN+rVV10": 8.0, "CCSD(T) on a cluster": 7.5, "HSE06-D3(BJ)": 8.8, "rev-vdW-DF2": 9.0, "RPBE": 10.0, "ωB97M-V on a cluster": 7.2}, "spread_in_decades": 1.8}, {"celsius": 400, "log10_per_second": {"r²SCAN+rVV10": 8.8, "CCSD(T) on a cluster": 8.3, "HSE06-D3(BJ)": 9.5, "rev-vdW-DF2": 9.6, "RPBE": 10.4, "ωB97M-V on a cluster": 8.1}, "spread_in_decades": 1.5}]}, {"of": "Backwards from the path's end over the saddle. The molecule can desorb instead, so this doesn't rank gases by how readily they react.", "rates": [{"celsius": 100, "log10_per_second": {"r²SCAN+rVV10": null, "CCSD(T) on a cluster": 11.7, "HSE06-D3(BJ)": null, "rev-vdW-DF2": null, "RPBE": null, "ωB97M-V on a cluster": 11.7}}, {"celsius": 200, "log10_per_second": {"r²SCAN+rVV10": null, "CCSD(T) on a cluster": 11.8, "HSE06-D3(BJ)": null, "rev-vdW-DF2": null, "RPBE": null, "ωB97M-V on a cluster": 11.9}}, {"celsius": 300, "log10_per_second": {"r²SCAN+rVV10": null, "CCSD(T) on a cluster": 11.9, "HSE06-D3(BJ)": null, "rev-vdW-DF2": null, "RPBE": null, "ωB97M-V on a cluster": 12.0}}, {"celsius": 400, "log10_per_second": {"r²SCAN+rVV10": null, "CCSD(T) on a cluster": 12.0, "HSE06-D3(BJ)": null, "rev-vdW-DF2": null, "RPBE": null, "ωB97M-V on a cluster": 12.1}}]}]}, "notes": ["HSE06-D3(BJ)'s exact exchange is on VASP's coarser grid (PRECFOCK = Fast). "], "states": {"about": "All of these are r²SCAN+rVV10's, unless a key names another method. An atom's number is its place in the cell, and a bonded neighbour is any atom within about 1.3 times the sum of the covalent radii, which at a saddle can be a mere contact. Energies count from the surface before the step, with any arriving gas far away. An imaginary wavenumber is from DFT's curvature along a direction that the optimiser's model gave, so its size is roughly a lower limit. Stiff vibrations are the harmonic ones above 1300 cm⁻¹, of the atoms around the reacting bonds alone. A slab's gap and edges are those of the whole thin slab at its k-points, surface states and underside included, so they aren't the material's own. Where a molecule has no bound empty level, its LUMO is a state of its box. The dipole is the whole cell's, and is positive where its positive end is on top. Bader's charges are from VASP's smooth valence density, in basins that critic2 found, and in tests lay up to 0.23 e from those of our DFT code (about 6% of Si's, and 10% of H's). ", "in_order": [{"state": "the surface before the step", "is": "a minimum", "lengths_Å": {"H102–O114": 3.64, "O105–H102": 0.97, "Sn112–O114": 1.99}, "stiff_vibrations_per_cm": [1467, 1472, 1493, 2998, 3072, 3084, 3698], "bonded_neighbours_Å": {"H102": "O105 0.97", "O105": "H102 0.97, Si81 1.67, Sn112 2.35", "Sn112": "O98 1.95, O124 1.96, O114 1.99, O119 2.00, O105 2.35", "O114": "C113 1.43, Sn112 1.99"}, "bader_charges_e": {"H102": 0.69, "O105": -1.46, "Sn112": 2.48, "O114": -1.18}, "gap_eV": {"r²SCAN+rVV10": 3.88, "HSE06-D3(BJ)": 5.06}, "band_edges_from_the_vacuum_eV": {"r²SCAN+rVV10": {"highest_filled": -6.7, "lowest_empty": -2.82}, "HSE06-D3(BJ)": {"highest_filled": -7.56, "lowest_empty": -2.49}}, "dipole_e_Å": 0.18}, {"state": "the arriving gas", "is": "a molecule of NH₃", "lengths_Å": {"N128–H129": 1.01}, "stiff_vibrations_per_cm": [1663, 1665, 3449, 3570, 3574], "bonded_neighbours_Å": {"N128": "H130 1.01, H129 1.01, H131 1.01", "H129": "N128 1.01"}, "bader_charges_e": {"N128": -1.23, "H129": 0.41}, "homo_lumo_gap_eV": {"r²SCAN+rVV10": 6.21, "HSE06-D3(BJ)": 6.75}}, {"state": "the adsorbed complex", "is": "a minimum off the path, the lowest that was found with the gas whole, which may lie at another site", "energy_eV": -1.18, "lengths_Å": {"N128–H129": 1.02, "N128–Sn112": 2.23, "H131–O97": 1.91}, "bonded_neighbours_Å": {"O97": "H101 0.97, Si73 1.64", "Sn112": "O124 1.97, O98 2.01, O114 2.02, O119 2.03, O105 2.42, N128 2.23", "N128": "H129 1.02, H130 1.02, H131 1.03, Sn112 2.23", "H129": "N128 1.02", "H131": "N128 1.03"}, "bader_charges_e": {"O97": -1.49, "Sn112": 2.52, "N128": -1.34, "H129": 0.49, "H131": 0.52, "sum over the atoms from the gas": 0.17}, "gap_eV": {"r²SCAN+rVV10": 4.44, "HSE06-D3(BJ)": 5.55}, "dipole_e_Å": 0.14}, {"state": "the path's start", "is": "a minimum", "energy_eV": -0.88, "lengths_Å": {"Sn112–N128": 2.22, "H129–O105": 1.84, "H102–O114": 1.62, "N128–H129": 1.03, "O105–H102": 1.01, "Sn112–O114": 2.06}, "other_bonds_since_the_reactants": "O105–Sn112 parted"}, {"state": "the saddle", "is": "a saddle", "energy_eV": -0.48, "lengths_Å": {"Sn112–N128": 2.09, "H129–O105": 1.18, "H102–O114": 1.03, "N128–H129": 1.31, "O105–H102": 1.55, "Sn112–O114": 2.31}, "angles_deg": {"H129–N128–Sn112": 106, "O114–Sn112–N128": 83, "N128–H129–O105": 166, "H102–O105–H129": 85, "O105–H102–O114": 163, "Sn112–O114–H102": 102}, "imaginary_wavenumber_per_cm": 461, "bonded_neighbours_Å": {"H102": "O114 1.03", "O105": "H129 1.18, Si81 1.60", "Sn112": "O124 1.97, O98 1.97, O119 1.98, O114 2.31, N128 2.09", "O114": "H102 1.03, C113 1.44, Sn112 2.31", "N128": "H130 1.02, H131 1.02, H129 1.31, Sn112 2.09", "H129": "O105 1.18, N128 1.31"}, "bader_charges_e": {"H102": 0.68, "O105": -1.5, "Sn112": 2.41, "O114": -1.23, "N128": -1.39, "H129": 0.62}, "gap_eV": {"r²SCAN+rVV10": 4.37, "HSE06-D3(BJ)": 5.52}, "dipole_e_Å": 0.57, "other_bonds_since_the_reactants": "O105–Sn112 parted"}, {"state": "the path's end", "is": "a minimum", "energy_eV": -0.52, "lengths_Å": {"Sn112–N128": 2.05, "H129–O105": 1.03, "H102–O114": 1.0, "N128–H129": 1.59, "O105–H102": 1.7, "Sn112–O114": 2.38}, "bonded_neighbours_Å": {"H102": "O114 1.00", "O105": "H129 1.03, Si81 1.61", "Sn112": "O124 1.97, O98 1.97, O119 1.98, O114 2.38, N128 2.05", "O114": "H102 1.00, C113 1.44, Sn112 2.38", "N128": "H130 1.02, H131 1.02, Sn112 2.05", "H129": "O105 1.03"}, "bader_charges_e": {"H102": 0.67, "O105": -1.52, "Sn112": 2.39, "O114": -1.22, "N128": -1.38, "H129": 0.67}, "gap_eV": {"r²SCAN+rVV10": 4.39, "HSE06-D3(BJ)": 5.55}, "dipole_e_Å": 0.47, "other_bonds_since_the_reactants": "O105–Sn112 parted"}, {"state": "the surface after the step", "is": "a minimum", "lengths_Å": {"Sn112–N128": 2.01, "H129–O105": 0.99, "N128–H129": 1.73}, "stiff_vibrations_per_cm": [1563, 3136, 3414, 3538], "bonded_neighbours_Å": {"O105": "H129 0.99, Si81 1.59", "Sn112": "O119 1.95, O124 1.95, O98 1.97, N128 2.01", "N128": "H130 1.02, H131 1.02, Sn112 2.01", "H129": "O105 0.99"}, "bader_charges_e": {"O105": -1.55, "Sn112": 2.34, "N128": -1.39, "H129": 0.71}, "gap_eV": {"r²SCAN+rVV10": 4.46, "HSE06-D3(BJ)": 5.66}, "band_edges_from_the_vacuum_eV": {"r²SCAN+rVV10": {"highest_filled": -6.91, "lowest_empty": -2.45}, "HSE06-D3(BJ)": {"highest_filled": -7.76, "lowest_empty": -2.1}}, "dipole_e_Å": 0.18, "other_bonds_since_the_reactants": "O105–Sn112 parted"}, {"state": "the leaving gas", "is": "a molecule of CH₄O", "lengths_Å": {"H102–O114": 0.96}, "stiff_vibrations_per_cm": [1366, 1465, 1488, 1500, 2982, 3036, 3110, 3798], "bonded_neighbours_Å": {"H102": "O114 0.96", "O114": "H102 0.96, C113 1.42"}, "bader_charges_e": {"H102": 0.6, "O114": -1.16}, "homo_lumo_gap_eV": {"r²SCAN+rVV10": 6.37, "HSE06-D3(BJ)": 7.05}}]}, "structures": {"about": "Positions in Å of the reacting groups and the atoms that hold them, with the vacuum along +z. The slab is periodic in its plane, so two bonded atoms may be printed a cell apart. The minima and saddles are r²SCAN+rVV10's.", "the path's start": "Si81 5.09 12.33 12.81; O98 1.13 11.32 13.75; H102 4.01 12.24 14.73; O105 4.80 11.78 14.30; Sn112 1.60 10.91 15.62; C113 3.07 13.34 16.71; O114 2.67 12.67 15.51; H115 3.66 12.69 17.36; H116 2.20 13.70 17.27; H117 3.70 14.19 16.42; O119 0.94 9.02 15.66; O124 0.70 11.62 17.22; N128 3.53 9.82 15.81; H129 4.26 10.30 15.26; H130 3.84 9.70 16.76; H131 3.38 8.90 15.41", "the saddle": "Si81 5.08 12.32 12.85; O98 1.20 11.29 13.79; H102 3.58 12.54 14.96; O105 4.82 11.84 14.35; Sn112 1.74 10.66 15.58; C113 3.12 13.48 16.67; O114 2.73 12.74 15.49; H115 3.81 12.89 17.28; H116 2.22 13.69 17.24; H117 3.60 14.41 16.36; O119 0.94 8.86 15.63; O124 1.00 11.51 17.19; N128 3.72 9.99 15.56; H129 4.40 10.87 14.86; H130 4.11 9.91 16.49; H131 3.80 9.07 15.12", "the path's end": "Si81 5.10 12.31 12.83; O98 1.20 11.30 13.78; H102 3.52 12.61 14.99; O105 4.90 11.85 14.36; Sn112 1.65 10.64 15.58; C113 3.06 13.51 16.70; O114 2.68 12.79 15.51; H115 3.76 12.92 17.30; H116 2.15 13.69 17.27; H117 3.53 14.46 16.41; O119 0.76 8.88 15.64; O124 0.83 11.60 17.09; N128 3.60 9.99 15.62; H129 4.48 10.99 14.74; H130 3.98 9.96 16.56; H131 3.66 9.04 15.24"}, "run_times": ["search for the lowest product with the learned potential PET-MAD and D3(BJ), 2 runs (131 to 133 atoms): 729 to 1,015 s each on 16 vCPUs (AMD EPYC).", "first guesses at the step's saddles with the learned potential PET-MAD and D3(BJ), 2 runs (131 to 133 atoms): 654 to 694 s each on 16 vCPUs (AMD EPYC).", "relaxations with a learned potential, and not DFT, 3 runs (125 to 131 atoms): 41 to 54 s each on one shared H100.", "checks of the proposed structures with the learned potential PET-MAD and D3(BJ), 3 runs (131 to 133 atoms): 55 to 1,043 s each on 8 vCPUs (AMD EPYC).", "search for the step's paths with the learned potential PET-MAD and D3(BJ) (131 atoms): 6,066 s on 16 vCPUs (AMD EPYC).", "searches for saddles and their ends with a learned potential, and not DFT, 3 runs (131 atoms): 27 to 179 s each on one shared H100.", "single points of a molecule or a capped cluster in HSE06-D3(BJ), ωB97M-V, r²SCAN+rVV10, in a triple-zeta basis, in PySCF, 7 runs (4 to 22 atoms): 7 to 240 s each on 8 vCPUs (AMD EPYC, Intel Xeon).", "CCSD(T) of a molecule or a capped cluster in a triple-zeta basis, with MP2 in a quadruple-zeta one, in PySCF, 5 runs (16 to 22 atoms): 516 to 2,630 s each on 16 vCPUs (AMD EPYC, Intel Xeon).", "CCSD(T) of a molecule or a capped cluster in a triple-zeta basis, with MP2 in a quadruple-zeta one, in PySCF, 2 runs (4 to 6 atoms): 7 to 15 s each on 8 vCPUs (AMD EPYC, Intel Xeon)."]}